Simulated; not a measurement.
{"formula": "PdAg2", "space_group": "C2/m", "property": "Bader charges", "method": {"name": "r²SCAN, with Bader's analysis of the density", "program": "our DFT code", "known_error": "In our tests on over 100 crystals, our DFT code's and VASP's mean charges of an element differed by 0.01 e in the median, and by about 0.3 e at most, in perchlorates, where our DFT code's match a calculation with all the electrons."}, "notes": ["A Bader charge is not an oxidation state: in a salt it's usually smaller, and in an alloy it also counts how the atoms share the space.", "Our own script averages the atoms' charges, and gives any maximum of the density on a bond between two like atoms of a non-metal or metalloid to those atoms.", "Electrons between the atoms, as in an electride, count as an atom's unless the density has a maximum there."], "values": {"mean_charges_e": {"Pd": -0.16, "Ag": 0.08}, "mean_basin_volumes_Å3": {"Pd": 16.7, "Ag": 16.2}}, "structure": {"cell": {"a": 12.428, "b": 2.844, "c": 5.71, "beta": 103.27}, "sites": [["Pd", "4i", 0.1686, 0, 0.0824], ["Ag", "4i", 0.1677, 0, 0.5874], ["Ag", "4i", 0.4984, 0, 0.7541]], "relaxed_in": "r²SCAN", "starting_structure": "a calculated one from the Alexandria database"}, "ground_state": {"method": "r²SCAN", "program": "our DFT code", "energy_above_hull_meV_per_atom": 7, "magnetic_order": "none"}, "run_times": {"this_property": ["Our DFT code, r²SCAN single point with Bader charges (6 atoms, 972 k-points): 21 s on 4 vCPUs (AMD EPYC)."]}}